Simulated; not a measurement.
{"material": "amorphous As₆Se₈₇Te₇", "nominal_atomic_percent": {"As": 6.0, "Se": 87.0, "Te": 7.0}, "how_its_cells_were_made": "A learned potential (a NEP) cooled 6 melts of about 100 atoms (starting temperature 1200 K) at 0.7 K/ps, under 0.3 GPa, and another, PET-MAD, annealed them. VASP, in r²SCAN+rVV10 without spin, then relaxed each glass's atoms and volume at 0 K. The melts were cooled under a load, which was chosen to bring six trial glasses near their measured densities. So fast a quench leaves more disorder than a real glass has, and the composition may really crystallise or unmix.", "cell": "Number 2 of 6. One cell's values scatter about the glass's.", "atoms_in_the_cell": {"As": 6, "Se": 87, "Te": 7}, "structure": {"method": "A learned potential's quench, last relaxed in r²SCAN+rVV10 by our DFT code.", "cubic_cell_side_angstrom": 14.483, "positions_angstrom": {"As": [[9.81, 0.26, 7.79], [2.66, 10.15, 11.24], [3.57, 2.53, 6.98], [2.77, 6.1, 10.07], [6.77, 11.06, 6.71], [7.25, 10.14, 13.7]], "Se": [[5.49, 12.92, 7.61], [11.0, 6.97, 9.07], [9.98, 9.14, 11.77], [1.84, 13.9, 5.75], [3.3, 7.97, 8.7], [4.73, 6.12, 5.39], [13.52, 4.08, 4.92], [9.66, 1.28, 0.75], [9.22, 7.74, 0.78], [6.77, 13.07, 9.6], [12.83, 1.64, 1.34], [8.9, 13.55, 0.96], [11.79, 13.79, 10.31], [1.46, 14.38, 1.06], [10.12, 4.35, 0.39], [3.56, 2.32, 10.76], [1.82, 12.2, 10.16], [6.32, 4.52, 10.93], [6.51, 4.61, 4.75], [1.37, 4.51, 4.88], [5.69, 5.03, 8.59], [5.01, 1.99, 8.91], [8.07, 0.55, 9.51], [9.74, 11.28, 8.89], [0.85, 9.65, 5.85], [8.69, 6.66, 4.93], [6.58, 1.01, 13.22], [4.67, 7.44, 13.04], [13.04, 12.24, 2.46], [8.94, 1.15, 4.16], [10.96, 2.33, 8.12], [3.61, 0.37, 12.07], [0.87, 7.48, 14.46], [11.34, 10.22, 7.56], [1.63, 6.09, 6.57], [13.22, 9.61, 8.89], [13.07, 12.62, 13.74], [1.56, 13.75, 11.87], [12.93, 5.68, 8.81], [5.06, 10.39, 10.89], [4.41, 5.23, 1.57], [4.61, 10.01, 6.14], [7.5, 11.94, 4.59], [8.2, 7.94, 6.75], [9.7, 11.07, 4.58], [4.86, 1.29, 5.35], [8.61, 9.46, 9.88], [0.83, 7.31, 11.0], [13.77, 5.56, 11.0], [4.04, 12.62, 3.23], [2.55, 10.66, 13.56], [8.04, 1.06, 6.32], [1.15, 3.51, 13.37], [5.34, 7.35, 0.76], [13.28, 9.46, 4.73], [12.21, 5.29, 0.63], [8.98, 4.59, 2.47], [5.02, 3.01, 3.76], [4.44, 3.87, 14.22], [9.38, 11.07, 12.96], [0.34, 10.9, 7.79], [10.08, 3.23, 4.03], [10.11, 0.9, 12.9], [1.8, 10.03, 2.6], [7.21, 10.91, 1.46], [11.26, 2.72, 12.19], [12.77, 11.98, 11.54], [9.48, 5.37, 9.94], [13.64, 0.26, 9.25], [4.88, 8.36, 4.46], [1.64, 4.64, 8.45], [1.98, 0.79, 7.64], [3.72, 14.31, 1.58], [5.7, 11.76, 12.73], [0.41, 9.68, 13.87], [11.59, 13.92, 3.33], [12.56, 5.9, 3.8], [11.6, 11.42, 0.79], [12.14, 7.55, 5.47], [4.21, 10.57, 2.13], [6.54, 13.95, 0.5], [14.2, 2.33, 10.29], [14.26, 14.33, 4.74], [0.96, 4.17, 1.06], [6.75, 3.17, 14.06], [11.11, 12.79, 5.35], [1.53, 7.8, 2.37]], "Te": [[8.97, 3.97, 7.89], [13.67, 1.79, 12.83], [8.15, 8.58, 2.96], [5.92, 7.54, 8.35], [11.75, 7.93, 0.62], [6.89, 6.74, 11.9], [0.48, 1.65, 2.68]]}}, "density": {"method": "The volume that VASP's r²SCAN+rVV10 gave after the learned potential's quench.", "known_error": "It was about 4% under the measured density in 32 chalcogenide glasses and films.", "g_per_cm3": 4.49}, "thermal_conductivity": {"method": "Calculated by the harmonic theory of Allen and Feldman, in r²SCAN+rVV10 without spin, by our plane-wave PAW DFT code. That relaxed the cell's atoms again at its volume, to 0.003 eV/Å, and found its force constants by perturbation theory, at 300 eV and Γ. They were interpolated to 4×4×4 wavevectors. The long-ranged forces of the Born charges are left out in this cell, where the filled and empty levels at that k-point, which may be a defect's, lie within 0.5 eV, and the levels there are smeared by 0.05 eV. A mode's diffusivity sums its couplings to the others by the heat flux, and we gave that sum's delta function a Gaussian's standard deviation of 0.33 meV, which is four spacings of the lower half of the modes. The modes have Bose–Einstein statistics, and the structure is frozen at every temperature. Anharmonicity, the long free paths of sound waves, any electrons' heat and a film's interfaces are left out.", "known_error": "It usually reads low, and it failed its check on changes. For about 35 chalcogenide glasses and films at room temperature, it gave a median of about 0.75 of the measured value, and 0.6 to 1.15 for eight in ten. Most bulk selenides read about 0.7, as did Ge₂Sb₂Te₅, the best-measured film, while one laboratory's films and two Te-rich glasses mostly read high. It followed the changes among bulk Ge–Ga–Se glasses, but among like tellurides it did worse than assuming none. Other temperatures are unchecked, and many such glasses soften or crystallise below 600 K.", "cautions": ["Some of these results are doubtful; see the notes after them."], "at_300_k_w_per_m_k": 0.138, "along_x_y_and_z_at_300_k_w_per_m_k": [0.142, 0.136, 0.136], "by_temperature_w_per_m_k": {"100 K": 0.129, "150 K": 0.134, "200 K": 0.136, "250 K": 0.137, "300 K": 0.138, "400 K": 0.139, "500 K": 0.139, "600 K": 0.139}, "notes_on_the_results": {"cautions": ["In this cell, some interpolated modes away from Γ are imaginary, and are left out."]}}, "run_times": ["r²SCAN+rVV10 relaxation, perturbation theory and Allen–Feldman sums in our DFT code (100 atoms): 1,093 s on 16 vCPUs (AMD EPYC)."]}